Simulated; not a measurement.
{"formula": "CoPt(NH3)4(C2O4)2·4H2O", "space_group": "I222", "property": "Bader charges", "method": {"name": "r²SCAN+U+rVV10 (U = 2.3 eV on Co), with Bader's analysis of the density", "program": "our DFT code", "known_error": "In our tests on over 100 crystals, our DFT code's and VASP's mean charges of an element differed by 0.01 e in the median, and by about 0.3 e at most, in perchlorates, where our DFT code's match a calculation with all the electrons."}, "notes": ["Sites are numbered by element in the order of the structure's list, and are given only where an element's atoms differ by 0.05 e or more.", "A Bader charge is not an oxidation state: in a salt it's usually smaller, and in an alloy it also counts how the atoms share the space.", "Our own script averages the atoms' charges, and gives any maximum of the density on a bond between two like atoms of a non-metal or metalloid to those atoms.", "The values leave out spin–orbit coupling.", "The remaining notes are on the crystal's structure and ground state.", "In our tests on oxides, the gap in r²SCAN with a U missed measured ones by 0.5 eV on average, and was about as often too wide as too narrow.", "With spin–orbit coupling a gap in r²SCAN+U+rVV10 is usually too narrow, so it needn't be nearer the real one than the gap without.", "r²SCAN+U+rVV10 can choose the wrong magnetic order, or give one to a crystal that really has none."], "caution": "The crystal's structure or ground state is in some doubt; see the notes after the results.", "structure": {"cell": {"a": 7.085, "b": 7.077, "c": 15.076}, "sites": [["N", "8k", 0.2074, 0.0025, 0.405], ["H", "8k", 0.0056, 0.3895, 0.3138], ["H", "8k", 0.1395, 0.4983, 0.5541], ["H", "8k", 0.1491, 0.0182, 0.3434], ["H", "8k", 0.2007, 0.387, 0.9125], ["H", "8k", 0.2124, 0.3821, 0.0959], ["Co", "2a", 0, 0, 0], ["Pt", "2c", 0, 0, 0.5], ["C", "8k", 0.0061, 0.11, 0.1821], ["O", "4e", 0.2834, 0, 0], ["O", "4j", 0, 0.5, 0.3533], ["O", "8k", 0.0039, 0.1899, 0.1068], ["O", "8k", 0.0176, 0.1884, 0.2555]], "relaxed_in": "r²SCAN+U+rVV10 (U = 2.3 eV on Co)", "starting_structure": "a calculated one from the Open Quantum Materials Database"}, "values": {"mean_charges_e": {"N": -1.12, "H": 0.53, "Co": 1.47, "Pt": 0.71, "C": 1.74, "O": -1.28}, "charges_of_unlike_sites_e": {"H1": 0.65, "H2": 0.65, "H3": 0.47, "H4": 0.45, "H5": 0.45}, "mean_basin_volumes_Å3": {"N": 14.8, "H": 2.5, "Co": 9.2, "Pt": 24.4, "C": 5.4, "O": 17.4}}, "ground_state": {"method": "r²SCAN+U+rVV10", "program": "our DFT code", "energy_above_hull_meV_per_atom": 47, "magnetic_order": "ferromagnetic", "kind_of_order_is_decided_in_this_method": false}, "notes_on_the_results": {"notes": ["The remaining notes are on the crystal's structure and ground state.", "The magnetic order is undecided, since the lowest states are too close to rank with confidence. The spins lie 7.1 Å or more apart and hardly couple, so they would be paramagnetic at all but the lowest temperatures."]}, "run_times": {"this_property": ["Our DFT code, r²SCAN+U+rVV10 single point with Bader charges (42 atoms, 128 k-points, spin-polarised): 72 s on 16 vCPUs (AMD EPYC)."]}}